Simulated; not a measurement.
{"material": "Ru on Ga₂AsP(110)", "family": "semiconductors under one contact", "design": {"semiconductor": "Ga2AsP", "face": "(110)", "contact": "Ru"}, "name": "Ru on Ga₂AsP(110)", "semiconductor": "Ga2AsP", "semiconductor_face": "(110)", "contact": "Ru", "contact_structure": "hcp", "contact_space_group": "P6_3/mmc", "spin": "none, so any magnetic order is left out", "terminating_element": null, "segregated_element": null, "method": "Periodic cells of alternating semiconductor and contact, each with two interfaces and its own orientation of the contact, which takes the strain. The learned potential PET-MAD chose each cell's endings and arrangement. Our DFT code then relaxed all but the semiconductor's middle in r²SCAN (PAW, 480 eV). A barrier joins r²SCAN's Fermi level to the bulk's HSE06 band edges through the electrostatic potential in that middle, with spin–orbit coupling in the valence edge. It and the interface energy are means of the cell's two interfaces. The interface energy is against the bulk semiconductor and the strained contact, whose strain energy is the learned potential's, at the chemical potentials given, which are in the middle of any range that is left free, and against the pure element for any added atoms. That with no reservoir has each cell at the potentials that favour it least, of those that the two crystals allow with the difference between the two mixed elements held as given. A relaxation has settled once its forces are under 0.12 eV/Å and the next step promises under 0.03 eV, or once they are under 0.35 eV/Å and two steps have gained under 0.03 eV.", "check_against_measurements": {"summary": "The calculated electron barriers were compared with 84 published values, for cleanly laid metals and a few silicides on 16 semiconductors, and their difference between two semiconductors under one contact was 0.42 eV off (root mean square), or 0.38 eV without two partly finished cases. Diamond, SiC, GaN and ZnO were then set aside, as their barriers had been 0.6 to 1.2 eV off in separate checks of changing the contact, and on the other eleven it was 0.30 eV off, against 0.58 eV for predicting none, with barriers that were 0.16 eV too low on average, and nearly 0.4 eV on ZnS, ZnTe and CdTe. The difference between two contacts on one III–V crystal was worse than predicting none, and so was that between two nitrides or other such compounds on Si or Ge. On Ge, counting a later comparison, six of the seven contacts that were calculated under 0.35 eV measure 0.49 to 0.60. The ordered alloys, InAs, GaSb, AlSb, AlP, BP, BAs, BeTe, CdSe, the polar faces of CdS, compound contacts on any of these but Si and Ge, hole barriers, interface energies and the effect of changing the face are unchecked.", "properties": {"electron barrier": {"bar": "missed, with an error in a change of 0.42 eV, against a bar of 0.40 and 1.50 for predicting no change, once two partly finished cases are counted", "least_change_taken_as_resolved": "0.45 eV"}}, "failed": {"a barrier's change between two contacts on one III–V crystal": "an error in a change of 0.22 eV, against a bar of 0.40 and 0.17 for predicting no change", "a barrier's change between two nitrides or other such compounds on Si or Ge": "an error in a change of 0.36 eV, against a bar of 0.40 and 0.26 for predicting no change"}}, "notes": ["arsenic's chemical potential is against its layers as r²SCAN relaxed them, which lie much further apart than in grey arsenic", "every interface is clean and at 0 K; the search lets the outer 3 to 4 Å of each crystal mix, which for a reactive metal can take up most or all of the contact, as that may be only 11 Å thick", "the search is short and can miss the lowest arrangement, and the barriers have no image lowering or band bending", "the k-mesh is shifted to leave out the zone's centre, so states at a band's very edge aren't sampled; a negative barrier means that the Fermi level lies in the band, and its size is rough", "VASP supplied the band edges' small steps from the k-mesh to the true extrema, and the spin–orbit shift", "the two mixed elements' chemical potentials differ as the energies of formation of GaAs and GaP do, or as nearly as the contact allows", "Ga₂AsP is an ordered crystal, which stands for the alloy with equal parts"], "caution": "Some of these results are doubtful; see the notes after them.", "electron_barrier_eV": 0.89, "hole_barrier_eV": 0.92, "hse06_band_gap_eV": 1.81, "interface_energy_J_per_m2": 1.34, "interface_energy_with_no_reservoir_J_per_m2": 1.37, "values_are": "means over the cells", "cells_without_a_result": 0, "barrier_standard_error_eV": 0.14, "barrier_standard_error_is": "from these cells' scatter", "chemical_potentials_against_the_elements_eV": {"Ga": -0.44, "As": -0.44, "P": -0.59, "Ru": 0.0}, "cells": [{"contact_face": "(0001)", "contact_strains_percent": [0.2, -6.0], "area_angstrom2": 65.6, "formula": "As21Ga47P25Ru73", "electron_barrier_eV": 0.9, "hole_barrier_eV": 0.91, "interface_energy_J_per_m2": 1.18, "rough_electron_barriers_at_the_semiconductors_upper_and_lower_faces_from_the_field_in_its_middle_eV": [1.08, 0.71], "k_mesh": [4, 4, 1], "largest_force_eV_per_angstrom": 0.11, "relaxation_settled": true, "thickest_mixed_layer_angstrom": 0.7, "contact_atoms": 73, "contact_atoms_over_3.6_angstrom_from_the_semiconductors": 42, "structure_from_the_learned_potential": {"lattice_angstrom": [[3.93, 5.561, 0.0], [-7.861, 5.561, 0.0], [-2.041, 4.46, 44.633]], "species": ["Ru", "Ru", "Ru", "Ru", "Ru", "Ru", "Ru", "Ru", "Ru", "Ru", "Ru", "Ru", "Ru", "Ru", "Ru", "Ru", "Ru", "Ga", "Ru", "Ru", "Ru", "Ru", "P", "P", "Ga", "P", "Ga", "Ga", "Ga", "Ga", "Ga", "As", "As", "As", "P", "P", "P", "Ga", "Ga", "Ga", "Ga", "Ga", "Ga", "As", "As", "As", "Ga", "P", "Ga", "P", "Ga", "P", "As", "Ga", "As", "Ga", "As", "Ga", "Ga", "P", "Ga", "P", "Ga", "P", "As", "Ga", "As", "Ga", "As", "Ga", "Ga", "P", "Ga", "P", "Ga", "P", "As", "Ga", "As", "Ga", "As", "Ga", "Ga", "P", "Ga", "P", "Ga", "P", "As", "As", "As", "Ga", "Ga", "Ga", "Ga", "Ga", "P", "Ga", "P", "P", "As", "As", "Ga", "Ga", "Ga", "As", "Ga", "Ga", "P", "P", "P", "Ru", "Ga", "Ru", "Ru", "Ru", "Ga", "Ru", "Ru", "Ru", "Ru", "P", "Ru", "Ru", "Ru", "Ru", "Ru", "Ru", "Ru", "Ru", "Ru", "Ru", "Ru", "Ru", "Ru", "Ru", "Ru", "Ru", "Ru", "Ru", "Ru", "Ru", "Ru", "Ru", "Ru", "Ru", "Ru", "Ru", "Ru", "Ru", "Ru", "Ru", "Ru", "Ru", "Ru", "Ru", "Ru", "Ru", "Ru", "Ru", "Ru", "Ru", "Ru", "Ru", "Ru", "Ru"], "cartesian_positions_angstrom": [[-5.298, 5.066, -18.114], [1.875, 4.565, -18.081], [-2.791, 4.066, -18.08], [-0.304, 3.044, -18.066], [-1.009, 8.1, -18.051], [-3.524, 9.113, -18.068], [0.051, 0.527, -18.048], [-5.672, 7.593, -18.036], [-0.642, 5.603, -18.054], [-3.158, 6.596, -18.017], [1.466, 7.115, -17.986], [0.376, 4.432, -16.046], [-2.873, 10.47, -16.008], [0.658, 1.899, -15.88], [-2.53, 7.992, -15.866], [-1.753, 2.95, -15.854], [-5.037, 8.939, -15.877], [-4.286, 3.85, -15.841], [2.479, 5.925, -15.874], [-4.667, 6.342, -15.862], [-2.162, 5.43, -15.934], [-0.031, 6.944, -15.388], [-5.689, 7.54, -14.136], [1.806, 7.182, -14.01], [-4.209, 10.469, -13.939], [-1.8, 7.208, -13.798], [-0.61, 4.956, -13.879], [-3.616, 5.622, -13.75], [-5.849, 8.249, -11.841], [-1.979, 2.61, -11.814], [-1.888, 8.37, -11.747], [-3.85, 4.214, -11.799], [-0.02, 4.061, -11.749], [-3.913, 9.733, -11.698], [-5.878, 6.938, -9.856], [-1.937, 6.977, -9.821], [1.931, 6.904, -9.822], [-3.891, 5.629, -9.815], [-0.029, 5.575, -9.808], [-3.929, 11.204, -9.771], [-5.884, 8.294, -7.872], [-1.978, 2.72, -7.857], [-1.943, 8.305, -7.842], [-3.916, 4.184, -7.864], [-0.006, 4.14, -7.861], [-3.919, 9.725, -7.854], [-3.925, 5.612, -5.886], [-1.958, 6.949, -5.899], [0.002, 0.048, -5.885], [-5.893, 6.95, -5.911], [-0.0, 5.597, -5.892], [1.962, 6.94, -5.902], [-3.93, 4.171, -3.931], [-1.965, 8.293, -3.931], [-3.93, 9.732, -3.931], [-5.896, 8.293, -3.931], [0.0, 4.171, -3.931], [-1.965, 2.732, -3.931], [-3.93, 5.61, -1.965], [-1.965, 6.951, -1.965], [0.0, 0.049, -1.965], [-5.896, 6.951, -1.965], [0.0, 5.61, -1.965], [1.965, 6.951, -1.965], [-3.93, 4.171, 0.0], [-1.965, 8.293, 0.0], [-3.93, 9.732, 0.0], [-5.896, 8.293, 0.0], [0.0, 4.171, 0.0], [-1.965, 2.732, 0.0], [-3.93, 5.61, 1.965], [-1.965, 6.951, 1.965], [0.0, 0.049, 1.965], [-5.896, 6.951, 1.965], [0.0, 5.61, 1.965], [1.965, 6.951, 1.965], [-3.93, 4.171, 3.931], [-1.965, 8.293, 3.931], [-3.93, 9.732, 3.931], [-5.896, 8.293, 3.931], [0.0, 4.171, 3.931], [-1.965, 2.732, 3.931], [-3.933, 5.6, 5.91], [-1.97, 6.95, 5.903], [-0.0, 0.045, 5.894], [-5.895, 6.95, 5.897], [-0.01, 5.602, 5.89], [1.956, 6.939, 5.888], [-0.018, 4.135, 7.833], [-3.923, 9.74, 7.867], [-3.938, 4.181, 7.895], [-2.002, 2.724, 7.843], [-5.884, 8.299, 7.857], [-1.958, 8.289, 7.876], [-0.043, 5.577, 9.773], [-3.933, 11.239, 9.785], [1.912, 6.918, 9.798], [-3.91, 5.52, 9.95], [-5.858, 6.95, 9.825], [-1.976, 6.942, 9.845], [-0.096, 4.055, 11.703], [-3.897, 9.77, 11.724], [-1.852, 8.397, 11.725], [-2.147, 2.699, 11.746], [-5.878, 8.321, 11.764], [-3.909, 4.323, 12.07], [-0.196, 5.475, 13.601], [-7.463, 5.534, 13.668], [1.739, 6.968, 13.867], [-5.582, 7.308, 13.908], [-2.114, 7.545, 13.967], [-3.866, 7.494, 15.473], [-3.5, 4.91, 15.553], [-0.626, 1.107, 15.605], [-1.345, 6.215, 15.663], [-5.984, 5.803, 15.672], [-0.961, 3.699, 15.714], [1.124, 5.315, 15.728], [0.793, 7.944, 15.745], [1.537, 2.887, 15.742], [-1.637, 8.919, 15.749], [-4.21, 9.847, 16.056], [0.148, 6.5, 17.846], [-6.988, 7.014, 17.841], [-2.335, 7.503, 17.86], [-4.476, 5.997, 17.903], [-4.857, 8.496, 17.922], [2.64, 5.506, 17.941], [-1.64, 2.449, 17.941], [-2.677, 10.039, 17.953], [-4.134, 3.484, 17.972], [-2.005, 4.976, 17.97], [0.507, 3.978, 17.986], [0.775, 7.867, 20.081], [-3.518, 4.846, 20.073], [-6.005, 5.856, 20.059], [-0.645, 1.295, 20.082], [-1.371, 6.354, 20.055], [-3.861, 7.364, 20.066], [1.491, 2.81, 20.085], [-1.014, 3.822, 20.074], [-1.725, 8.87, 20.083], [-4.226, 9.892, 20.063], [1.129, 5.349, 20.086], [-4.127, 3.471, 22.249], [-4.488, 6.001, 22.249], [-6.983, 7.006, 22.237], [-1.626, 2.454, 22.248], [-2.345, 7.511, 22.244], [-4.838, 8.525, 22.242], [0.521, 3.973, 22.248], [-1.988, 4.988, 22.252], [-2.696, 10.045, 22.24], [2.663, 5.49, 22.255], [0.153, 6.5, 22.239], [0.778, 7.863, 24.399], [-3.516, 4.846, 24.418], [-6.005, 5.849, 24.421], [-0.642, 1.296, 24.414], [-1.363, 6.353, 24.406], [-3.872, 7.359, 24.417], [1.499, 2.808, 24.424], [-1.014, 3.827, 24.394], [-1.726, 8.884, 24.402], [-4.22, 9.893, 24.412], [1.137, 5.348, 24.409]]}, "structure_relaxed_in_r2scan": {"lattice_angstrom": [[3.93, 5.561, 0.0], [-7.861, 5.561, 0.0], [-2.056, 4.451, 44.642]], "species": ["Ru", "Ru", "Ru", "Ru", "Ru", "Ru", "Ru", "Ru", "Ru", "Ru", "Ru", "Ru", "Ru", "Ru", "Ru", "Ru", "Ru", "Ga", "Ru", "Ru", "Ru", "Ru", "P", "P", "Ga", "P", "Ga", "Ga", "Ga", "Ga", "Ga", "As", "As", "As", "P", "P", "P", "Ga", "Ga", "Ga", "Ga", "Ga", "Ga", "As", "As", "As", "Ga", "P", "Ga", "P", "Ga", "P", "As", "Ga", "As", "Ga", "As", "Ga", "Ga", "P", "Ga", "P", "Ga", "P", "As", "Ga", "As", "Ga", "As", "Ga", "Ga", "P", "Ga", "P", "Ga", "P", "As", "Ga", "As", "Ga", "As", "Ga", "Ga", "P", "Ga", "P", "Ga", "P", "As", "As", "As", "Ga", "Ga", "Ga", "Ga", "Ga", "P", "Ga", "P", "P", "As", "As", "Ga", "Ga", "Ga", "As", "Ga", "Ga", "P", "P", "P", "Ru", "Ga", "Ru", "Ru", "Ru", "Ga", "Ru", "Ru", "Ru", "Ru", "P", "Ru", "Ru", "Ru", "Ru", "Ru", "Ru", "Ru", "Ru", "Ru", "Ru", "Ru", "Ru", "Ru", "Ru", "Ru", "Ru", "Ru", "Ru", "Ru", "Ru", "Ru", "Ru", "Ru", "Ru", "Ru", "Ru", "Ru", "Ru", "Ru", "Ru", "Ru", "Ru", "Ru", "Ru", "Ru", "Ru", "Ru", "Ru", "Ru", "Ru", "Ru", "Ru", "Ru", "Ru"], "cartesian_positions_angstrom": [[-5.291, 5.082, -18.109], [1.868, 4.578, -18.064], [-2.799, 4.078, -18.096], [-0.305, 3.072, -18.05], [-0.994, 8.109, -18.066], [-3.506, 9.134, -18.054], [0.072, 0.554, -18.056], [-5.664, 7.61, -18.076], [-0.638, 5.625, -18.045], [-3.149, 6.617, -18.009], [1.465, 7.123, -18.011], [0.368, 4.446, -16.031], [-2.886, 10.51, -16.005], [0.656, 1.936, -15.886], [-2.531, 7.983, -15.879], [-1.754, 2.941, -15.831], [-4.994, 8.948, -15.866], [-4.3, 3.851, -15.867], [2.513, 5.939, -15.915], [-4.658, 6.361, -15.839], [-2.187, 5.414, -15.95], [-0.046, 6.935, -15.379], [-5.712, 7.576, -14.138], [1.811, 7.158, -14.013], [-4.201, 10.467, -13.941], [-1.796, 7.218, -13.802], [-0.666, 4.889, -13.893], [-3.625, 5.635, -13.736], [-5.857, 8.242, -11.829], [-1.986, 2.596, -11.795], [-1.884, 8.364, -11.748], [-3.85, 4.214, -11.786], [-0.03, 4.058, -11.746], [-3.918, 9.716, -11.7], [-5.884, 6.932, -9.841], [-1.938, 6.98, -9.815], [1.929, 6.894, -9.8], [-3.892, 5.629, -9.819], [-0.035, 5.571, -9.818], [-3.933, 11.193, -9.783], [-5.888, 8.286, -7.876], [-1.981, 2.712, -7.856], [-1.945, 8.299, -7.845], [-3.917, 4.184, -7.86], [-0.009, 4.141, -7.862], [-3.92, 9.724, -7.854], [-3.927, 5.61, -5.89], [-1.958, 6.949, -5.892], [0.001, 0.043, -5.892], [-5.894, 6.951, -5.903], [-0.002, 5.593, -5.898], [1.961, 6.94, -5.893], [-3.93, 4.171, -3.931], [-1.965, 8.293, -3.931], [-3.93, 9.732, -3.931], [-5.896, 8.293, -3.931], [0.0, 4.171, -3.931], [-1.965, 2.732, -3.931], [-3.93, 5.61, -1.965], [-1.965, 6.951, -1.965], [0.0, 0.049, -1.965], [-5.896, 6.951, -1.965], [0.0, 5.61, -1.965], [1.965, 6.951, -1.965], [-3.93, 4.171, 0.0], [-1.965, 8.293, 0.0], [-3.93, 9.732, 0.0], [-5.896, 8.293, 0.0], [0.0, 4.171, 0.0], [-1.965, 2.732, 0.0], [-3.93, 5.61, 1.965], [-1.965, 6.951, 1.965], [0.0, 0.049, 1.965], [-5.896, 6.951, 1.965], [0.0, 5.61, 1.965], [1.965, 6.951, 1.965], [-3.93, 4.171, 3.931], [-1.965, 8.293, 3.931], [-3.93, 9.732, 3.931], [-5.896, 8.293, 3.931], [0.0, 4.171, 3.931], [-1.965, 2.732, 3.931], [-3.929, 5.601, 5.908], [-1.968, 6.954, 5.895], [0.003, 0.05, 5.895], [-5.889, 6.952, 5.89], [-0.009, 5.604, 5.892], [1.959, 6.942, 5.885], [-0.011, 4.139, 7.83], [-3.915, 9.744, 7.861], [-3.931, 4.184, 7.882], [-1.996, 2.72, 7.847], [-5.878, 8.299, 7.853], [-1.952, 8.288, 7.87], [-0.027, 5.579, 9.776], [-3.92, 11.243, 9.785], [1.927, 6.924, 9.802], [-3.901, 5.519, 9.939], [-5.842, 6.95, 9.806], [-1.965, 6.936, 9.825], [-0.077, 4.05, 11.691], [-3.867, 9.756, 11.707], [-1.815, 8.39, 11.702], [-2.144, 2.721, 11.743], [-5.865, 8.327, 11.736], [-3.899, 4.355, 12.065], [-0.187, 5.485, 13.587], [-7.426, 5.548, 13.636], [1.73, 7.005, 13.858], [-5.569, 7.327, 13.892], [-2.08, 7.549, 13.951], [-3.862, 7.516, 15.441], [-3.494, 4.9, 15.571], [-0.608, 1.066, 15.571], [-1.332, 6.206, 15.66], [-5.947, 5.805, 15.674], [-0.97, 3.689, 15.732], [1.126, 5.321, 15.759], [0.778, 7.946, 15.755], [1.513, 2.882, 15.738], [-1.65, 8.92, 15.739], [-4.196, 9.836, 16.096], [0.14, 6.51, 17.835], [-6.996, 7.026, 17.823], [-2.332, 7.512, 17.88], [-4.478, 6.007, 17.926], [-4.878, 8.504, 17.935], [2.647, 5.512, 17.949], [-1.642, 2.451, 17.96], [-2.691, 10.043, 17.927], [-4.142, 3.491, 17.969], [-2.01, 4.989, 17.988], [0.503, 3.98, 17.984], [0.774, 7.862, 20.095], [-3.53, 4.835, 20.082], [-6.011, 5.856, 20.058], [-0.646, 1.291, 20.071], [-1.374, 6.36, 20.055], [-3.858, 7.357, 20.076], [1.48, 2.81, 20.105], [-1.019, 3.819, 20.074], [-1.736, 8.876, 20.084], [-4.244, 9.884, 20.058], [1.125, 5.339, 20.094], [-4.136, 3.477, 22.248], [-4.502, 6.0, 22.264], [-7.0, 7.009, 22.224], [-1.639, 2.46, 22.268], [-2.352, 7.515, 22.235], [-4.855, 8.526, 22.269], [0.508, 3.982, 22.238], [-2.003, 4.998, 22.247], [-2.707, 10.054, 22.214], [2.646, 5.493, 22.282], [0.142, 6.504, 22.224], [0.78, 7.868, 24.432], [-3.525, 4.848, 24.448], [-6.012, 5.841, 24.446], [-0.652, 1.299, 24.406], [-1.37, 6.357, 24.431], [-3.862, 7.364, 24.414], [1.479, 2.808, 24.429], [-1.022, 3.828, 24.395], [-1.737, 8.88, 24.414], [-4.225, 9.897, 24.423], [1.135, 5.348, 24.441]]}}, {"contact_face": "(10-10)", "contact_strains_percent": [1.2, -6.3], "area_angstrom2": 87.4, "formula": "As28Ga61P32Ru96", "electron_barrier_eV": 1.13, "hole_barrier_eV": 0.68, "interface_energy_J_per_m2": 1.42, "rough_electron_barriers_at_the_semiconductors_upper_and_lower_faces_from_the_field_in_its_middle_eV": [1.0, 1.25], "k_mesh": [4, 2, 1], "largest_force_eV_per_angstrom": 0.133, "relaxation_settled": true, "thickest_mixed_layer_angstrom": 2.8, "contact_atoms": 96, "contact_atoms_over_3.6_angstrom_from_the_semiconductors": 51, "structure_from_the_learned_potential": {"lattice_angstrom": [[3.93, 5.561, 0.0], [-11.791, 5.561, 0.0], [1.858, -1.264, 43.649]], "species": ["Ru", "Ru", "Ru", "Ru", "Ru", "Ru", "Ru", "Ru", "Ru", "Ru", "Ru", "Ru", "Ru", "Ru", "Ru", "Ru", "Ru", "Ru", "Ru", "Ru", "Ru", "Ru", "Ru", "P", "Ru", "Ru", "Ru", "Ga", "Ru", "Ru", "Ga", "Ru", "P", "P", "Ru", "P", "Ga", "Ga", "Ru", "As", "Ga", "Ga", "As", "Ga", "As", "As", "Ga", "P", "P", "P", "Ga", "P", "Ga", "Ga", "Ga", "Ga", "Ga", "Ga", "Ga", "As", "As", "As", "As", "Ga", "P", "Ga", "P", "Ga", "P", "Ga", "P", "As", "Ga", "As", "Ga", "As", "Ga", "As", "Ga", "Ga", "P", "Ga", "P", "Ga", "P", "Ga", "P", "As", "Ga", "As", "Ga", "As", "Ga", "As", "Ga", "Ga", "P", "Ga", "P", "Ga", "P", "Ga", "P", "As", "Ga", "As", "Ga", "As", "Ga", "As", "Ga", "Ga", "P", "Ga", "P", "Ga", "P", "Ga", "P", "As", "As", "As", "As", "Ga", "Ga", "Ga", "Ga", "Ga", "Ga", "P", "Ga", "Ga", "P", "P", "P", "As", "Ga", "Ga", "As", "As", "Ga", "Ga", "As", "P", "P", "Ru", "Ga", "Ru", "Ru", "P", "Ga", "Ga", "P", "Ru", "Ru", "Ru", "Ru", "Ru", "Ru", "Ru", "Ga", "Ru", "Ru", "Ru", "Ru", "Ru", "Ru", "Ru", "Ga", "Ru", "Ru", "Ru", "Ru", "Ru", "Ru", "Ru", "Ru", "Ru", "Ru", "Ru", "Ru", "Ru", "Ru", "Ru", "Ru", "Ru", "Ru", "Ru", "Ru", "Ru", "Ru", "Ru", "Ru", "Ru", "Ru", "Ru", "Ru", "Ru", "Ru", "Ru", "Ru", "Ru", "Ru", "Ru", "Ru", "Ru", "Ru", "Ru", "Ru", "Ru", "Ru", "Ru", "Ru", "Ru", "Ru", "Ru", "Ru"], "cartesian_positions_angstrom": [[2.0, 3.761, -18.626], [-0.458, 3.175, -18.563], [-7.392, 10.053, -18.492], [-1.436, 7.292, -18.426], [-3.92, 6.586, -18.418], [-8.869, 5.208, -18.423], [-6.401, 5.894, -18.385], [-2.81, 2.34, -18.421], [0.317, 5.548, -17.807], [-10.65, 6.948, -17.724], [-2.142, 4.84, -17.664], [-4.605, 4.13, -17.654], [-3.203, 9.009, -17.626], [-8.188, 7.626, -17.614], [-5.684, 8.343, -17.591], [2.72, 5.762, -17.028], [1.052, 3.66, -16.285], [-0.089, 7.593, -16.155], [-1.47, 2.683, -16.133], [-7.737, 5.539, -16.067], [-5.161, 6.226, -16.076], [-2.598, 6.881, -16.056], [-6.401, 10.413, -16.051], [0.174, 1.28, -15.483], [-5.842, 3.825, -15.396], [-6.997, 7.984, -15.353], [-3.309, 4.438, -15.341], [-0.766, 5.231, -15.29], [-4.434, 8.636, -15.168], [-9.409, 7.263, -14.925], [-8.752, 9.786, -14.774], [1.384, 6.159, -14.233], [-2.596, 7.803, -13.934], [-2.35, 2.877, -13.968], [-0.001, 3.227, -13.74], [-5.667, 7.375, -13.638], [-8.918, 5.113, -13.684], [-4.906, 5.197, -13.513], [-11.372, 5.947, -13.454], [0.353, 5.067, -12.367], [-9.845, 7.901, -12.322], [-1.214, 1.64, -12.124], [-7.98, 9.675, -11.828], [-2.056, 8.395, -11.656], [-3.867, 4.048, -11.711], [-7.948, 4.288, -11.604], [-5.956, 8.382, -11.48], [-9.898, 6.992, -9.947], [-2.025, 6.917, -9.818], [-1.874, 1.404, -9.864], [0.042, 5.734, -9.95], [-5.922, 6.924, -9.665], [-3.995, 5.553, -9.813], [-7.84, 11.067, -9.787], [-7.944, 5.707, -9.694], [-9.832, 8.292, -7.948], [-1.979, 8.282, -7.844], [-1.922, 2.793, -7.911], [-5.882, 8.295, -7.758], [0.032, 4.228, -7.988], [-3.936, 4.142, -7.84], [-7.869, 4.176, -7.806], [-7.851, 9.694, -7.804], [-7.877, 5.621, -5.87], [-5.89, 6.923, -5.844], [-3.924, 5.591, -5.887], [-1.965, 6.933, -5.89], [-0.002, 0.056, -5.888], [-9.841, 6.974, -5.928], [0.018, 5.609, -5.938], [-1.95, 1.415, -5.935], [-7.861, 4.171, -3.931], [-5.896, 8.293, -3.931], [-3.93, 4.171, -3.931], [-1.965, 8.293, -3.931], [-7.861, 9.732, -3.931], [-9.826, 8.293, -3.931], [0.0, 4.171, -3.931], [-1.965, 2.732, -3.931], [-7.861, 5.61, -1.965], [-5.896, 6.951, -1.965], [-3.93, 5.61, -1.965], [-1.965, 6.951, -1.965], [0.0, 0.049, -1.965], [-9.826, 6.951, -1.965], [0.0, 5.61, -1.965], [-1.965, 1.39, -1.965], [-7.861, 4.171, 0.0], [-5.896, 8.293, 0.0], [-3.93, 4.171, 0.0], [-1.965, 8.293, 0.0], [-7.861, 9.732, 0.0], [-9.826, 8.293, 0.0], [0.0, 4.171, 0.0], [-1.965, 2.732, 0.0], [-7.861, 5.61, 1.965], [-5.896, 6.951, 1.965], [-3.93, 5.61, 1.965], [-1.965, 6.951, 1.965], [0.0, 0.049, 1.965], [-9.826, 6.951, 1.965], [0.0, 5.61, 1.965], [-1.965, 1.39, 1.965], [-7.861, 4.171, 3.931], [-5.896, 8.293, 3.931], [-3.93, 4.171, 3.931], [-1.965, 8.293, 3.931], [-7.861, 9.732, 3.931], [-9.826, 8.293, 3.931], [0.0, 4.171, 3.931], [-1.965, 2.732, 3.931], [-7.858, 5.598, 5.883], [-5.906, 6.946, 5.89], [-3.941, 5.6, 5.907], [-1.966, 6.934, 5.905], [-0.003, 0.048, 5.891], [-9.826, 6.943, 5.874], [-0.003, 5.598, 5.906], [-1.971, 1.388, 5.898], [-7.85, 4.123, 7.824], [-7.868, 9.753, 7.878], [-3.941, 4.162, 7.896], [-0.002, 4.17, 7.9], [-9.82, 8.314, 7.799], [-5.908, 8.295, 7.841], [-1.977, 2.744, 7.845], [-1.956, 8.254, 7.878], [-7.859, 5.566, 9.757], [-7.899, 11.24, 9.822], [-9.804, 6.905, 9.694], [-3.967, 5.6, 9.867], [-0.008, 5.62, 9.877], [-5.93, 6.926, 9.79], [-2.011, 1.439, 9.834], [-1.967, 6.93, 9.896], [-7.815, 4.091, 11.67], [-9.691, 8.168, 11.648], [-5.9, 8.266, 11.728], [-7.873, 9.834, 11.806], [0.158, 4.07, 11.837], [-2.018, 2.742, 11.831], [-1.86, 8.3, 11.843], [-3.852, 4.412, 12.054], [-9.457, 6.965, 13.629], [1.488, 6.813, 13.676], [1.957, 4.56, 13.808], [-8.222, 4.953, 13.892], [-4.288, 5.943, 13.9], [-4.398, 2.617, 13.981], [-5.973, 7.451, 13.969], [-7.236, 10.547, 14.122], [-0.554, 3.97, 14.198], [-2.529, 7.296, 14.363], [-7.972, 7.9, 15.19], [-1.032, 1.075, 15.512], [-10.443, 7.574, 15.603], [-6.924, 3.819, 15.63], [-5.605, 8.985, 15.62], [0.401, 5.974, 15.647], [-2.104, 5.312, 15.674], [-4.507, 4.48, 15.779], [-6.195, 6.396, 16.356], [-2.783, 2.814, 16.484], [2.206, 4.26, 16.463], [-8.678, 5.744, 16.477], [-3.844, 7.084, 16.506], [-1.287, 7.666, 16.577], [-0.358, 3.574, 16.618], [-7.2, 10.604, 16.637], [-4.272, 9.162, 17.954], [1.655, 6.328, 17.993], [-6.731, 8.419, 18.0], [-9.191, 7.761, 18.012], [-0.845, 5.657, 18.067], [-5.742, 4.265, 18.062], [-3.289, 4.972, 18.069], [0.145, 1.524, 18.076], [-7.461, 6.024, 18.794], [-4.014, 2.53, 18.839], [0.894, 3.94, 18.844], [-2.57, 7.41, 18.854], [-5.011, 6.701, 18.833], [-1.579, 3.22, 18.875], [-9.883, 5.32, 18.87], [-8.451, 10.163, 18.891], [-10.403, 7.414, 20.372], [-1.082, 1.154, 20.407], [-7.95, 8.083, 20.39], [-4.516, 4.609, 20.417], [0.407, 6.024, 20.416], [-6.972, 3.921, 20.402], [-2.065, 5.321, 20.417], [-5.496, 8.775, 20.362], [-0.337, 3.589, 21.222], [-2.794, 2.891, 21.276], [2.137, 4.287, 21.244], [-6.232, 6.344, 21.232], [-1.326, 7.747, 21.252], [-8.698, 5.649, 21.24], [-3.79, 7.047, 21.254], [-7.207, 10.532, 21.187], [0.166, 1.5, 22.76], [1.628, 6.382, 22.805], [-9.174, 7.751, 22.765], [-5.744, 4.255, 22.806], [-0.836, 5.668, 22.799], [-4.274, 9.115, 22.809], [-3.286, 4.965, 22.842], [-6.707, 8.446, 22.731], [-1.544, 3.221, 23.658], [-4.024, 2.537, 23.663], [0.896, 3.96, 23.596], [-7.46, 5.984, 23.569], [-2.554, 7.397, 23.648], [-9.927, 5.324, 23.601], [-5.021, 6.688, 23.656], [-8.423, 10.19, 23.561]]}, "structure_relaxed_in_r2scan": {"lattice_angstrom": [[3.93, 5.561, 0.0], [-11.791, 5.561, 0.0], [1.824, -1.2, 43.663]], "species": ["Ru", "Ru", "Ru", "Ru", "Ru", "Ru", "Ru", "Ru", "Ru", "Ru", "Ru", "Ru", "Ru", "Ru", "Ru", "Ru", "Ru", "Ru", "Ru", "Ru", "Ru", "Ru", "Ru", "P", "Ru", "Ru", "Ru", "Ga", "Ru", "Ru", "Ga", "Ru", "P", "P", "Ru", "P", "Ga", "Ga", "Ru", "As", "Ga", "Ga", "As", "Ga", "As", "As", "Ga", "P", "P", "P", "Ga", "P", "Ga", "Ga", "Ga", "Ga", "Ga", "Ga", "Ga", "As", "As", "As", "As", "Ga", "P", "Ga", "P", "Ga", "P", "Ga", "P", "As", "Ga", "As", "Ga", "As", "Ga", "As", "Ga", "Ga", "P", "Ga", "P", "Ga", "P", "Ga", "P", "As", "Ga", "As", "Ga", "As", "Ga", "As", "Ga", "Ga", "P", "Ga", "P", "Ga", "P", "Ga", "P", "As", "Ga", "As", "Ga", "As", "Ga", "As", "Ga", "Ga", "P", "Ga", "P", "Ga", "P", "Ga", "P", "As", "As", "As", "As", "Ga", "Ga", "Ga", "Ga", "Ga", "Ga", "P", "Ga", "Ga", "P", "P", "P", "As", "Ga", "Ga", "As", "As", "Ga", "Ga", "As", "P", "P", "Ru", "Ga", "Ru", "Ru", "P", "Ga", "Ga", "P", "Ru", "Ru", "Ru", "Ru", "Ru", "Ru", "Ru", "Ga", "Ru", "Ru", "Ru", "Ru", "Ru", "Ru", "Ru", "Ga", "Ru", "Ru", "Ru", "Ru", "Ru", "Ru", "Ru", "Ru", "Ru", "Ru", "Ru", "Ru", "Ru", "Ru", "Ru", "Ru", "Ru", "Ru", "Ru", "Ru", "Ru", "Ru", "Ru", "Ru", "Ru", "Ru", "Ru", "Ru", "Ru", "Ru", "Ru", "Ru", "Ru", "Ru", "Ru", "Ru", "Ru", "Ru", "Ru", "Ru", "Ru", "Ru", "Ru", "Ru", "Ru", "Ru", "Ru", "Ru"], "cartesian_positions_angstrom": [[1.998, 3.708, -18.64], [-0.476, 3.156, -18.576], [-7.39, 10.011, -18.522], [-1.415, 7.268, -18.44], [-3.924, 6.58, -18.437], [-8.857, 5.187, -18.445], [-6.395, 5.864, -18.399], [-2.807, 2.308, -18.416], [0.335, 5.516, -17.797], [-10.645, 6.904, -17.774], [-2.132, 4.828, -17.666], [-4.6, 4.109, -17.66], [-3.197, 8.972, -17.635], [-8.197, 7.594, -17.599], [-5.682, 8.316, -17.621], [2.756, 5.721, -17.086], [1.098, 3.543, -16.309], [-0.094, 7.588, -16.157], [-1.463, 2.655, -16.143], [-7.754, 5.502, -16.079], [-5.144, 6.215, -16.114], [-2.596, 6.882, -16.054], [-6.401, 10.387, -16.091], [0.241, 1.288, -15.531], [-5.864, 3.833, -15.409], [-6.996, 7.951, -15.374], [-3.31, 4.422, -15.363], [-0.748, 5.183, -15.349], [-4.421, 8.609, -15.184], [-9.37, 7.284, -14.826], [-8.743, 9.804, -14.782], [1.35, 6.125, -14.205], [-2.558, 7.795, -13.95], [-2.365, 2.847, -14.01], [-0.004, 3.186, -13.736], [-5.682, 7.379, -13.623], [-8.908, 5.059, -13.714], [-4.864, 5.19, -13.537], [-11.362, 5.96, -13.464], [0.355, 5.009, -12.362], [-9.786, 7.981, -12.282], [-1.267, 1.626, -12.145], [-7.944, 9.713, -11.801], [-2.046, 8.388, -11.632], [-3.871, 4.057, -11.685], [-7.942, 4.273, -11.613], [-5.953, 8.373, -11.468], [-9.895, 7.0, -9.942], [-2.035, 6.912, -9.802], [-1.891, 1.405, -9.866], [0.026, 5.727, -9.943], [-5.928, 6.924, -9.658], [-4.002, 5.555, -9.797], [-7.847, 11.084, -9.766], [-7.948, 5.701, -9.702], [-9.846, 8.292, -7.939], [-1.982, 8.279, -7.844], [-1.931, 2.786, -7.907], [-5.888, 8.293, -7.754], [0.022, 4.227, -7.977], [-3.94, 4.145, -7.832], [-7.872, 4.177, -7.81], [-7.86, 9.697, -7.798], [-7.88, 5.62, -5.874], [-5.894, 6.927, -5.843], [-3.928, 5.595, -5.885], [-1.968, 6.939, -5.886], [-0.008, 0.059, -5.884], [-9.842, 6.973, -5.924], [0.012, 5.61, -5.937], [-1.955, 1.417, -5.931], [-7.861, 4.171, -3.931], [-5.896, 8.293, -3.931], [-3.93, 4.171, -3.931], [-1.965, 8.293, -3.931], [-7.861, 9.732, -3.931], [-9.826, 8.293, -3.931], [0.0, 4.171, -3.931], [-1.965, 2.732, -3.931], [-7.861, 5.61, -1.965], [-5.896, 6.951, -1.965], [-3.93, 5.61, -1.965], [-1.965, 6.951, -1.965], [0.0, 0.049, -1.965], [-9.826, 6.951, -1.965], [0.0, 5.61, -1.965], [-1.965, 1.39, -1.965], [-7.861, 4.171, 0.0], [-5.896, 8.293, 0.0], [-3.93, 4.171, 0.0], [-1.965, 8.293, 0.0], [-7.861, 9.732, 0.0], [-9.826, 8.293, 0.0], [0.0, 4.171, 0.0], [-1.965, 2.732, 0.0], [-7.861, 5.61, 1.965], [-5.896, 6.951, 1.965], [-3.93, 5.61, 1.965], [-1.965, 6.951, 1.965], [0.0, 0.049, 1.965], [-9.826, 6.951, 1.965], [0.0, 5.61, 1.965], [-1.965, 1.39, 1.965], [-7.861, 4.171, 3.931], [-5.896, 8.293, 3.931], [-3.93, 4.171, 3.931], [-1.965, 8.293, 3.931], [-7.861, 9.732, 3.931], [-9.826, 8.293, 3.931], [0.0, 4.171, 3.931], [-1.965, 2.732, 3.931], [-7.846, 5.591, 5.886], [-5.89, 6.938, 5.888], [-3.924, 5.593, 5.917], [-1.947, 6.932, 5.903], [0.012, 0.04, 5.898], [-9.811, 6.936, 5.868], [0.016, 5.596, 5.911], [-1.95, 1.389, 5.894], [-7.824, 4.103, 7.812], [-7.84, 9.729, 7.872], [-3.916, 4.158, 7.906], [0.036, 4.169, 7.9], [-9.797, 8.289, 7.801], [-5.883, 8.269, 7.849], [-1.942, 2.743, 7.843], [-1.927, 8.238, 7.886], [-7.836, 5.532, 9.747], [-7.856, 11.198, 9.825], [-9.769, 6.872, 9.682], [-3.927, 5.58, 9.901], [0.054, 5.618, 9.883], [-5.903, 6.89, 9.788], [-1.942, 1.43, 9.814], [-1.923, 6.908, 9.888], [-7.79, 4.045, 11.644], [-9.653, 8.15, 11.62], [-5.872, 8.228, 11.722], [-7.845, 9.8, 11.815], [0.257, 4.099, 11.841], [-1.889, 2.755, 11.798], [-1.826, 8.259, 11.858], [-3.781, 4.352, 12.076], [-9.373, 6.989, 13.63], [1.475, 6.921, 13.657], [2.024, 4.659, 13.812], [-8.295, 4.878, 13.845], [-4.34, 5.957, 13.837], [-4.489, 2.626, 14.047], [-6.023, 7.452, 14.037], [-7.232, 10.596, 14.155], [-0.468, 3.954, 14.22], [-2.631, 7.338, 14.344], [-8.017, 7.992, 15.244], [-1.076, 1.132, 15.535], [-10.5, 7.615, 15.545], [-6.949, 3.853, 15.611], [-5.628, 9.026, 15.629], [0.38, 6.034, 15.625], [-2.119, 5.355, 15.607], [-4.544, 4.539, 15.77], [-6.236, 6.44, 16.371], [-2.822, 2.853, 16.471], [2.151, 4.309, 16.435], [-8.698, 5.79, 16.457], [-3.872, 7.111, 16.483], [-1.318, 7.693, 16.588], [-0.403, 3.633, 16.64], [-7.234, 10.641, 16.661], [-4.305, 9.205, 17.896], [1.629, 6.358, 17.956], [-6.755, 8.447, 18.001], [-9.225, 7.802, 17.964], [-0.87, 5.708, 18.05], [-5.78, 4.301, 18.079], [-3.318, 5.014, 18.058], [0.111, 1.588, 18.068], [-7.502, 6.085, 18.778], [-4.041, 2.567, 18.823], [0.859, 3.994, 18.825], [-2.609, 7.451, 18.853], [-5.037, 6.725, 18.822], [-1.615, 3.269, 18.901], [-9.907, 5.377, 18.859], [-8.491, 10.187, 18.897], [-10.433, 7.461, 20.373], [-1.106, 1.189, 20.412], [-7.985, 8.112, 20.386], [-4.542, 4.64, 20.412], [0.372, 6.065, 20.416], [-7.004, 3.96, 20.39], [-2.098, 5.364, 20.418], [-5.523, 8.808, 20.358], [-0.369, 3.626, 21.234], [-2.823, 2.926, 21.286], [2.11, 4.336, 21.252], [-6.264, 6.37, 21.218], [-1.359, 7.784, 21.256], [-8.732, 5.683, 21.247], [-3.822, 7.091, 21.268], [-7.234, 10.564, 21.164], [0.141, 1.535, 22.743], [1.605, 6.417, 22.799], [-9.201, 7.791, 22.755], [-5.774, 4.291, 22.779], [-0.855, 5.703, 22.791], [-4.31, 9.156, 22.815], [-3.315, 5.004, 22.836], [-6.741, 8.483, 22.7], [-1.57, 3.272, 23.649], [-4.052, 2.57, 23.663], [0.878, 3.997, 23.601], [-7.492, 6.02, 23.558], [-2.583, 7.438, 23.634], [-9.96, 5.35, 23.588], [-5.053, 6.722, 23.648], [-8.439, 10.227, 23.568]]}}, {"contact_face": "(0001)", "contact_strains_percent": [0.2, -6.0], "area_angstrom2": 65.6, "formula": "As22Ga46P24Ru76", "electron_barrier_eV": 0.64, "hole_barrier_eV": 1.17, "interface_energy_J_per_m2": 1.44, "k_mesh": [4, 4, 1], "largest_force_eV_per_angstrom": 0.1, "relaxation_settled": true, "thickest_mixed_layer_angstrom": 0.7, "contact_atoms": 76, "contact_atoms_over_3.6_angstrom_from_the_semiconductors": 50, "structure_from_the_learned_potential": {"lattice_angstrom": [[3.93, 5.561, 0.0], [-7.861, 5.561, 0.0], [0.173, 3.646, 44.863]], "species": ["Ru", "Ru", "Ru", "Ru", "Ru", "Ru", "Ru", "Ru", "Ru", "Ru", "Ru", "Ga", "Ru", "Ru", "Ru", "Ru", "Ru", "Ru", "Ru", "Ru", "Ru", "Ru", "P", "P", "P", "Ga", "Ga", "Ga", "Ga", "Ga", "As", "As", "Ga", "As", "P", "P", "P", "Ga", "Ga", "Ga", "Ga", "Ga", "Ga", "As", "As", "As", "Ga", "P", "Ga", "P", "Ga", "P", "As", "Ga", "As", "Ga", "As", "Ga", "Ga", "P", "Ga", "P", "Ga", "P", "As", "Ga", "As", "Ga", "As", "Ga", "Ga", "P", "Ga", "P", "Ga", "P", "As", "Ga", "As", "Ga", "As", "Ga", "Ga", "P", "Ga", "P", "Ga", "P", "As", "As", "As", "Ga", "Ga", "Ga", "Ga", "Ga", "Ga", "P", "P", "P", "As", "As", "As", "Ga", "Ga", "Ga", "Ga", "Ga", "Ga", "As", "P", "P", "P", "Ru", "Ru", "Ru", "Ru", "Ru", "Ru", "Ru", "Ru", "Ru", "Ru", "Ru", "Ru", "Ru", "Ru", "Ru", "Ru", "Ru", "Ru", "Ru", "Ru", "Ru", "Ru", "Ru", "Ru", "Ru", "Ru", "Ru", "Ru", "Ru", "Ru", "Ru", "Ru", "Ru", "Ru", "Ru", "Ru", "Ru", "Ru", "Ru", "Ru", "Ru", "Ru", "Ru", "Ru", "Ru", "Ru", "Ru", "Ru", "Ru", "Ru", "Ru", "Ru", "Ru", "Ru", "Ru"], "cartesian_positions_angstrom": [[1.71, 3.561, -18.154], [-4.368, 7.13, -18.148], [-5.073, 4.551, -18.113], [-0.788, 3.023, -18.119], [-2.56, 5.043, -18.092], [2.428, 6.114, -18.064], [-6.865, 6.591, -18.054], [-3.627, 9.645, -18.037], [-0.111, 5.572, -18.028], [0.639, 8.081, -18.018], [-1.878, 7.585, -17.978], [-4.026, 5.699, -16.058], [0.323, 4.006, -16.038], [2.785, 4.624, -16.035], [-5.799, 7.72, -15.998], [0.998, 6.552, -15.879], [-2.117, 3.441, -15.893], [-0.739, 8.674, -15.865], [-3.329, 8.212, -15.861], [-6.427, 5.154, -15.877], [-1.61, 6.077, -15.565], [-0.379, 1.517, -15.359], [-1.908, 7.794, -14.099], [-6.364, 6.823, -13.971], [-2.078, 2.038, -13.959], [-3.034, 4.682, -13.964], [0.065, 5.305, -13.9], [-3.998, 10.437, -13.87], [-5.984, 8.053, -11.877], [-1.919, 8.36, -11.814], [0.065, 4.16, -11.778], [-3.904, 4.291, -11.755], [-1.979, 2.797, -11.693], [-4.034, 9.552, -11.679], [-1.9, 6.985, -9.862], [-5.939, 6.884, -9.818], [1.985, 6.943, -9.811], [0.033, 5.611, -9.813], [-3.887, 5.7, -9.789], [-3.965, 11.114, -9.784], [-5.919, 8.27, -7.857], [-1.937, 8.316, -7.865], [-1.955, 2.744, -7.845], [-3.906, 4.194, -7.876], [0.007, 4.174, -7.859], [-3.944, 9.687, -7.839], [-3.923, 5.614, -5.888], [-1.956, 6.957, -5.911], [-0.004, 0.038, -5.886], [-5.901, 6.936, -5.899], [0.003, 5.612, -5.884], [1.968, 6.949, -5.9], [-3.93, 4.171, -3.931], [-1.965, 8.293, -3.931], [-3.93, 9.732, -3.931], [-5.896, 8.293, -3.931], [0.0, 4.171, -3.931], [-1.965, 2.732, -3.931], [-3.93, 5.61, -1.965], [-1.965, 6.951, -1.965], [0.0, 0.049, -1.965], [-5.896, 6.951, -1.965], [0.0, 5.61, -1.965], [1.965, 6.951, -1.965], [-3.93, 4.171, 0.0], [-1.965, 8.293, 0.0], [-3.93, 9.732, 0.0], [-5.896, 8.293, 0.0], [0.0, 4.171, 0.0], [-1.965, 2.732, 0.0], [-3.93, 5.61, 1.965], [-1.965, 6.951, 1.965], [0.0, 0.049, 1.965], [-5.896, 6.951, 1.965], [0.0, 5.61, 1.965], [1.965, 6.951, 1.965], [-3.93, 4.171, 3.931], [-1.965, 8.293, 3.931], [-3.93, 9.732, 3.931], [-5.896, 8.293, 3.931], [0.0, 4.171, 3.931], [-1.965, 2.732, 3.931], [-3.937, 5.611, 5.882], [-1.969, 6.947, 5.917], [0.0, 0.043, 5.878], [-5.904, 6.949, 5.895], [-0.005, 5.604, 5.896], [1.966, 6.943, 5.904], [-3.935, 9.712, 7.833], [-3.933, 4.148, 7.834], [-0.008, 4.175, 7.881], [-5.903, 8.298, 7.849], [-1.971, 2.738, 7.854], [-1.967, 8.272, 7.902], [-3.979, 11.21, 9.724], [-3.912, 5.592, 9.763], [0.008, 5.624, 9.841], [-5.881, 6.876, 9.773], [1.94, 6.981, 9.854], [-1.975, 6.934, 9.918], [-4.027, 9.771, 11.646], [0.076, 4.016, 11.702], [-3.95, 4.159, 11.717], [-5.855, 8.125, 11.76], [-2.038, 8.399, 11.828], [-1.984, 2.707, 11.88], [-3.958, 10.818, 13.821], [-4.178, 5.121, 13.914], [0.758, 4.528, 13.934], [-1.612, 5.813, 14.044], [-5.97, 7.162, 14.045], [-2.091, 1.929, 14.136], [-2.339, 8.679, 14.261], [2.231, 5.728, 15.548], [-4.566, 6.727, 15.908], [1.555, 3.139, 15.885], [-3.842, 9.258, 15.96], [-2.019, 7.219, 15.988], [0.47, 7.759, 16.0], [-2.729, 4.703, 16.016], [-0.948, 2.722, 16.001], [-5.222, 4.194, 16.027], [-7.059, 6.241, 16.034], [-0.262, 5.245, 16.084], [1.886, 7.191, 18.076], [-5.614, 5.694, 18.096], [-4.902, 8.217, 18.101], [-4.215, 10.744, 18.099], [-3.124, 6.188, 18.114], [0.462, 2.155, 18.108], [1.199, 4.673, 18.114], [-1.33, 4.161, 18.138], [-3.84, 3.657, 18.147], [-2.42, 8.728, 18.157], [-0.619, 6.708, 18.164], [-0.24, 5.199, 20.292], [-0.963, 2.669, 20.285], [2.253, 5.717, 20.282], [-2.042, 7.231, 20.301], [-2.752, 4.707, 20.305], [0.476, 7.733, 20.3], [-3.827, 9.256, 20.292], [-4.537, 6.724, 20.295], [-5.255, 4.202, 20.301], [1.539, 3.183, 20.282], [-7.039, 6.214, 20.286], [-1.335, 4.168, 22.452], [1.885, 7.202, 22.458], [1.171, 4.67, 22.448], [-3.122, 6.19, 22.476], [-3.838, 3.666, 22.459], [-0.619, 6.693, 22.455], [-4.903, 8.21, 22.455], [-5.622, 5.685, 22.462], [-2.404, 8.719, 22.461], [0.456, 2.145, 22.453], [-4.189, 10.743, 22.452], [-0.245, 5.197, 24.618], [-0.956, 2.692, 24.61], [2.25, 5.706, 24.604], [-2.042, 7.22, 24.635], [-2.755, 4.692, 24.642], [0.454, 7.744, 24.606], [-3.816, 9.244, 24.637], [-4.542, 6.706, 24.64], [-5.254, 4.201, 24.643], [1.538, 3.189, 24.612], [-7.027, 6.225, 24.626]]}, "structure_relaxed_in_r2scan": {"lattice_angstrom": [[3.93, 5.561, 0.0], [-7.861, 5.561, 0.0], [0.163, 3.637, 44.863]], "species": ["Ru", "Ru", "Ru", "Ru", "Ru", "Ru", "Ru", "Ru", "Ru", "Ru", "Ru", "Ga", "Ru", "Ru", "Ru", "Ru", "Ru", "Ru", "Ru", "Ru", "Ru", "Ru", "P", "P", "P", "Ga", "Ga", "Ga", "Ga", "Ga", "As", "As", "Ga", "As", "P", "P", "P", "Ga", "Ga", "Ga", "Ga", "Ga", "Ga", "As", "As", "As", "Ga", "P", "Ga", "P", "Ga", "P", "As", "Ga", "As", "Ga", "As", "Ga", "Ga", "P", "Ga", "P", "Ga", "P", "As", "Ga", "As", "Ga", "As", "Ga", "Ga", "P", "Ga", "P", "Ga", "P", "As", "Ga", "As", "Ga", "As", "Ga", "Ga", "P", "Ga", "P", "Ga", "P", "As", "As", "As", "Ga", "Ga", "Ga", "Ga", "Ga", "Ga", "P", "P", "P", "As", "As", "As", "Ga", "Ga", "Ga", "Ga", "Ga", "Ga", "As", "P", "P", "P", "Ru", "Ru", "Ru", "Ru", "Ru", "Ru", "Ru", "Ru", "Ru", "Ru", "Ru", "Ru", "Ru", "Ru", "Ru", "Ru", "Ru", "Ru", "Ru", "Ru", "Ru", "Ru", "Ru", "Ru", "Ru", "Ru", "Ru", "Ru", "Ru", "Ru", "Ru", "Ru", "Ru", "Ru", "Ru", "Ru", "Ru", "Ru", "Ru", "Ru", "Ru", "Ru", "Ru", "Ru", "Ru", "Ru", "Ru", "Ru", "Ru", "Ru", "Ru", "Ru", "Ru", "Ru", "Ru"], "cartesian_positions_angstrom": [[1.713, 3.564, -18.141], [-4.352, 7.144, -18.17], [-5.07, 4.568, -18.115], [-0.776, 3.034, -18.104], [-2.553, 5.059, -18.101], [2.436, 6.116, -18.05], [-6.849, 6.603, -18.063], [-3.621, 9.655, -18.026], [-0.106, 5.582, -18.028], [0.65, 8.101, -17.988], [-1.855, 7.601, -17.993], [-4.015, 5.721, -16.076], [0.339, 4.015, -16.025], [2.793, 4.617, -16.036], [-5.79, 7.717, -15.995], [0.978, 6.569, -15.89], [-2.122, 3.465, -15.872], [-0.749, 8.706, -15.867], [-3.331, 8.212, -15.849], [-6.421, 5.147, -15.907], [-1.607, 6.101, -15.564], [-0.396, 1.525, -15.419], [-1.896, 7.813, -14.101], [-6.408, 6.861, -13.972], [-2.062, 2.038, -13.989], [-3.089, 4.705, -13.984], [0.054, 5.244, -13.912], [-3.968, 10.383, -13.89], [-6.013, 8.072, -11.872], [-1.924, 8.351, -11.792], [0.033, 4.159, -11.76], [-3.906, 4.268, -11.752], [-1.984, 2.766, -11.697], [-4.037, 9.551, -11.677], [-1.911, 6.982, -9.84], [-5.94, 6.888, -9.816], [1.979, 6.933, -9.796], [0.021, 5.606, -9.81], [-3.893, 5.692, -9.807], [-3.964, 11.109, -9.801], [-5.919, 8.258, -7.866], [-1.941, 8.306, -7.867], [-1.963, 2.736, -7.849], [-3.912, 4.196, -7.877], [0.005, 4.167, -7.854], [-3.946, 9.688, -7.843], [-3.924, 5.609, -5.897], [-1.957, 6.958, -5.901], [-0.006, 0.032, -5.897], [-5.902, 6.936, -5.891], [0.0, 5.607, -5.893], [1.966, 6.948, -5.892], [-3.93, 4.171, -3.931], [-1.965, 8.293, -3.931], [-3.93, 9.732, -3.931], [-5.896, 8.293, -3.931], [0.0, 4.171, -3.931], [-1.965, 2.732, -3.931], [-3.93, 5.61, -1.965], [-1.965, 6.951, -1.965], [0.0, 0.049, -1.965], [-5.896, 6.951, -1.965], [0.0, 5.61, -1.965], [1.965, 6.951, -1.965], [-3.93, 4.171, 0.0], [-1.965, 8.293, 0.0], [-3.93, 9.732, 0.0], [-5.896, 8.293, 0.0], [0.0, 4.171, 0.0], [-1.965, 2.732, 0.0], [-3.93, 5.61, 1.965], [-1.965, 6.951, 1.965], [0.0, 0.049, 1.965], [-5.896, 6.951, 1.965], [0.0, 5.61, 1.965], [1.965, 6.951, 1.965], [-3.93, 4.171, 3.931], [-1.965, 8.293, 3.931], [-3.93, 9.732, 3.931], [-5.896, 8.293, 3.931], [0.0, 4.171, 3.931], [-1.965, 2.732, 3.931], [-3.937, 5.612, 5.888], [-1.968, 6.952, 5.91], [-0.002, 0.043, 5.882], [-5.904, 6.952, 5.89], [-0.005, 5.603, 5.903], [1.965, 6.946, 5.897], [-3.936, 9.715, 7.828], [-3.932, 4.156, 7.831], [-0.01, 4.18, 7.88], [-5.909, 8.296, 7.852], [-1.975, 2.735, 7.856], [-1.964, 8.273, 7.902], [-3.987, 11.212, 9.725], [-3.906, 5.594, 9.769], [0.007, 5.614, 9.857], [-5.881, 6.872, 9.754], [1.931, 6.984, 9.836], [-1.972, 6.944, 9.895], [-4.035, 9.767, 11.632], [0.071, 4.005, 11.701], [-3.96, 4.172, 11.715], [-5.86, 8.112, 11.743], [-2.043, 8.399, 11.82], [-1.997, 2.711, 11.861], [-3.994, 10.77, 13.815], [-4.143, 5.124, 13.923], [0.751, 4.533, 13.936], [-1.589, 5.833, 14.047], [-5.948, 7.211, 14.053], [-2.108, 1.961, 14.135], [-2.348, 8.64, 14.26], [2.233, 5.753, 15.545], [-4.555, 6.73, 15.937], [1.555, 3.146, 15.872], [-3.83, 9.268, 15.928], [-2.004, 7.21, 15.978], [0.47, 7.759, 15.997], [-2.718, 4.719, 16.042], [-0.955, 2.724, 15.984], [-5.212, 4.195, 15.989], [-7.048, 6.245, 16.001], [-0.258, 5.241, 16.104], [1.898, 7.21, 18.106], [-5.618, 5.696, 18.083], [-4.894, 8.231, 18.06], [-4.21, 10.75, 18.07], [-3.124, 6.21, 18.119], [0.461, 2.158, 18.089], [1.208, 4.688, 18.125], [-1.319, 4.162, 18.125], [-3.838, 3.656, 18.12], [-2.419, 8.746, 18.15], [-0.599, 6.717, 18.16], [-0.256, 5.206, 20.301], [-0.964, 2.679, 20.278], [2.25, 5.725, 20.25], [-2.044, 7.238, 20.269], [-2.762, 4.707, 20.282], [0.469, 7.744, 20.308], [-3.833, 9.259, 20.301], [-4.547, 6.73, 20.284], [-5.253, 4.209, 20.281], [1.536, 3.191, 20.254], [-7.045, 6.214, 20.29], [-1.338, 4.17, 22.452], [1.881, 7.196, 22.471], [1.172, 4.66, 22.439], [-3.118, 6.183, 22.5], [-3.839, 3.667, 22.443], [-0.62, 6.691, 22.461], [-4.906, 8.206, 22.422], [-5.619, 5.676, 22.466], [-2.404, 8.707, 22.457], [0.453, 2.144, 22.448], [-4.194, 10.74, 22.445], [-0.252, 5.196, 24.655], [-0.96, 2.677, 24.621], [2.245, 5.703, 24.584], [-2.044, 7.22, 24.625], [-2.763, 4.695, 24.646], [0.448, 7.742, 24.616], [-3.825, 9.234, 24.635], [-4.535, 6.698, 24.636], [-5.26, 4.197, 24.645], [1.526, 3.18, 24.605], [-7.03, 6.231, 24.623]]}}], "notes_on_the_results": {"notes": ["in 1 of its 3 cells the two crystals have mixed, so the interface isn't abrupt: the barrier there is that of the mixed layer found, and not of the contact's own crystal and face, and the interface energy includes the heat of that reaction, as far as this thin cell and short search let it go", "the search could add or remove atoms at the chemical potentials given, as if from a reservoir, and the interface energy includes what that gained; had the two crystals been their only source, with pure elements left over or the alloy's proportions shifted, the same cells would give 1.37 J/m², or less if those elements reacted in turn"]}, "run_times": ["structure search with the learned potential PET-MAD, 4 runs (166 to 217 atoms): 861 to 1,202 s each on 16 vCPUs (AMD EPYC).", "r²SCAN relaxation in our DFT code, 2 runs (166 to 168 atoms): 255 to 268 s each on 16 vCPUs (Intel Xeon).", "r²SCAN single point in our DFT code (166 atoms): 610 s on 60 vCPUs (Intel Xeon).", "r²SCAN relaxation in our DFT code (217 atoms): 655 s on 60 vCPUs (AMD EPYC).", "r²SCAN single point in our DFT code, 2 runs (168 to 217 atoms): 214 to 223 s each on 60 vCPUs (Intel Xeon)."]}